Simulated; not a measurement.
{"formula": "MnPd3", "space_group": "I4/mmm", "property": "pair of antisites", "of": {"defect": "Mn and Pd on each other's sites", "charge": 0}, "method": {"name": "r²SCAN supercell, relaxed in a fixed cell", "program": "dft", "known_error": "It wasn't checked against measurement; in seven tests a larger cell changed it by up to 0.34 eV, and may change it by more where the two atoms aren't neighbours or leave their sites."}, "notes": ["Two nearby atoms of unlike elements, from among Mn and Pd, were exchanged in an antiferromagnetic supercell of 80 atoms that repeats every 8.7 Å, and all atoms were relaxed in the fixed cell.", "An element's sites are numbered in the order in which the structure lists them.", "The remaining notes are on the crystal's structure and ground state.", "r²SCAN can give a metal moments that are too large, or that the real one lacks, and can choose the wrong order."], "values": {"energy_to_exchange_two_nearby_atoms_eV": 0.31}, "structure": {"cell": {"a": 3.897, "c": 15.654}, "sites": [["Mn", "4e", 0, 0, 0.1243], ["Pd", "4c", 0, 0.5, 0], ["Pd", "4d", 0, 0.5, 0.25], ["Pd", "4e", 0, 0, 0.3749]], "relaxed_in": "r²SCAN", "starting_structure": "a measured one from the Crystallography Open Database"}, "ground_state": {"method": "r²SCAN", "program": "dft", "energy_above_hull_meV_per_atom": 0, "magnetic_order": "antiferromagnetic"}, "notes_on_the_results": {"notes": ["The cheapest pair is Mn–Pd1 (2.75 Å), whose exchange takes 0.31 eV.", "The mean distance to the atoms that were nearest to each site goes from 2.76 to 2.76 Å with Pd on Mn's site (1 Mn and 11 Pd) and from 2.76 to 2.75 Å with Mn on Pd1's site (9 Pd and 3 Mn, which end at 2.69 to 2.87 Å).", "The exchanged atoms' moments: Mn +4.2 μB, against −4.2 on its own site. Each is counted in a sphere whose size follows the atom's shortest bond, so part of a change can come from that. It has a net moment of 10.84 μB.", "A learned potential (PET-OMat) gave DFT its first guesses, and found no other low minimum by pushing the atoms around this pair, leaving aside any in which it goes back. Also relaxed: Mn–Pd3 (2.76 Å), 0.09 eV higher; Mn–Pd2 (2.77 Å), 0.20 eV higher."]}, "run_times": {"this_property": ["The learned potential PET-OMat, relaxations of a supercell with an antisite pair (80 atoms, 3 defect positions): 28 s on 16 vCPUs (AMD EPYC).", "r²SCAN relaxation in a fixed cell, 6 runs (80 atoms, 18 k-points, spin-polarised): from 4.3 min (3 steps) to 5.4 min (4 steps) on 16 vCPUs (AMD EPYC), summing to 30 min.", "r²SCAN single point, 10 runs (spin-polarised): from 3.2 min (16 atoms, 700 k-points) to 4.8 min (80 atoms, 18 k-points) on 16 vCPUs (AMD EPYC), summing to 38 min.", "r²SCAN single point (16 atoms, 90 k-points, spin-polarised): 38 s on 4 vCPUs (AMD EPYC).", "r²SCAN single point, 2 runs (80 atoms, 140 k-points, spin-polarised): 13 to 25 min each on 32 vCPUs (Intel Xeon).", "Together these used 39 vCPU-hours.", "Its runs, timed or not, include those on the perfect crystal."]}}